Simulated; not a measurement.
{"fragment": "cyclo[C(CCH3)CCHCHCH]", "formula": "C7H6", "face": "NiAl(110)", "about": "Part of a network of reactions for the thermal atomic layer deposition of NiAl on itself. The slab was cut from the crystal at rev-vdW-DF2's lattice (a = 2.881 Å), and is 6.2 Å thick, with its lowest 50% of atoms held and Al and Ni outermost. In rev-vdW-DF2 it had the lowest surface energy of 8 endings of 5 low-index faces that aren't polar, each in its smallest cell, at chemical potentials midway between those of the film's equilibria with its two neighbouring solids. In rev-vdW-DF2's tests of this slab with Cl, CO and an adatom, a finer k-mesh than the energies' moved an energy of adsorption by up to 0.02 eV (1.2%), a wider cell (where the site was the same) by 0.01 eV (1.1%), and more held layers by 0.04 eV (2.9%), where the percentages are of those energies' mean size.", "method": "Plane-wave PAW DFT. rev-vdW-DF2 made the structures and vibrations, from starts that learned potentials proposed, and r²SCAN+rVV10, optB88-vdW and RPBE are single points on those structures. optB88-vdW is close kin to rev-vdW-DF2, so their agreement shows little, and RPBE has no dispersion, so it binds large fragments too weakly. A star marks what is adsorbed. Each fragment is alone in its cell on a clean face, where a film that grows is crowded and rough. Energies are electronic, with no zero-point energy unless they say so. The slab is Al32Ni32, with its lowest 32 atoms held, in a cell of 0.94 nm² by 22.5 Å, with a dipole correction. Its k-mesh is 2×2 shifted for structures and 3×3 for energies, which are extrapolated from a Gaussian smearing of 0.2 eV. Each energy had a search for lower electronic states. rev-vdW-DF2's also tested for a magnet, and the other methods have spin only where it found one. Free molecules and solids were relaxed in rev-vdW-DF2 too, in cells and meshes of their own, and each method has one cutoff for them and the slab. Atoms count as bonded within 1.22 times the sum of their covalent radii plus 0.1 Å, and hollows of different stacking aren't told apart. Wavenumbers are with the slab held still, so by the reduced mass the stretch of a bond to one of its atoms is too low, by up to about half where that atom is much the lighter.", "search": "The learned potential PET-MAD relaxed 112 starts, which were made by docking it at random sites. It then tried 96 changes to the lowest. Another learned potential relaxed 144 more starts. DFT relaxed 5 of the proposed structures.", "known_errors": ["Against 9 binding energies of H, O and small molecules on Ru, Rh and Ir, derived from measurements, the mean absolute error was 0.33 eV (29% of the mean size) in rev-vdW-DF2, 0.49 (43%) in r²SCAN+rVV10, 0.33 (29%) in optB88-vdW and 0.29 (25%) in RPBE. In rev-vdW-DF2, all of them were too strong. RPBE's error is mostly that of NH₃ and two alkanes, which it binds too weakly or not at all. In rev-vdW-DF2, 7 differences between them of over 0.2 eV (0.61 on average) were 25% off, and 100% had the right sign. So rev-vdW-DF2 missed our pass mark (0.2 eV and 25%, with differences under 50% off and 85% right in sign). Trends between faces are barely tested. No measured case had a halogen, a precursor or a large ligand, or was on Mo or a compound.", "A random 75 early fragments were searched again, about three times as hard and from another seed. In rev-vdW-DF2 that found a state over 0.1 eV lower (3% of a mean formation energy) in 6 of them, by at most 0.8 eV. The larger ones among them had had about 50 to 65 starts on PET-MAD, where later ones have 112."], "first_starts_that_became_something_else_on_PET-MAD": {"cyclo[C(CH3)CCHCHCHC]*": 2, "[CH3][C]1[C]2[CH][CH][CH][C]12*": 1}, "formation_energy_eV": {"reaction": "7 CH4(g) → cyclo[C(CCH3)CCHCHCH]* + 11 H2(g)", "rev-vdW-DF2": 8.1, "r²SCAN+rVV10": 8.98, "optB88-vdW": 8.04, "RPBE": 10.38, "range": "2.34 eV, 26% of their mean size (0.94 eV without RPBE)", "signs": "agree"}, "in_rev-vdW-DF2": {"bonded": "C to 1 Al and 1 Ni (×2); C to 1 Ni (×2)", "bonds_to_the_slab_Å": {"C5–Al(s)": [2.04], "C5–Ni(s)": [2.13], "C6–Ni(s)": [2.09], "C7–Al(s)": [1.95], "C7–Ni(s)": [2.21], "C8–Ni(s)": [2.18]}, "own_bonds_Å": {"C1–C5": 1.52, "C5–C6": 1.43, "C6–C7": 1.48, "C7–C8": 1.43, "C8–C10": 1.45, "C6–C12": 1.47, "C10–C12": 1.37}, "bader_charge_e": -1.71, "bader_charges_e": {"C1": 0.01, "C5": -0.7, "C6": -0.11, "C7": -0.75, "C8": -0.14, "C10": -0.06, "C12": -0.08}, "work_function_eV": {"clean": 4.89, "with_it": 4.38}, "d_band_centre_of_the_bonded_atoms_when_clean_eV": -1.53, "largest_move_of_a_slab_atom_Å": 0.28, "wavenumbers_cm-1": "95 109 121 159 212 232 253 285 318 391 478 573 641 675 713 743 809 879 907 960 1007 1033 1036 1075 1123 1197 1291 1311 1343 1370 1413 1421 1466 2896 2949 2966 3080 3107 3128", "poses_and_their_eV_above_it_on_the_structures_mesh": [["C to 1 Al and 1 Ni (×2); C to 1 Ni (×2)", 0.0], ["C to 1 Al and 1 Ni (×2); C to 1 Ni; C to 1 Al", 0.05], ["C to 1 Al and 1 Ni; C to 1 Al; C to 2 Al and 1 Ni; C to 1 Ni", 0.22], ["C to 1 Al and 1 Ni; C to 1 Al (×2); C to 2 Al and 1 Ni", 0.25], ["C to 2 Al and 1 Ni; C to 1 Al; C to 1 Al and 2 Ni; C to 1 Ni", 0.3]], "structure_Å": "C1 0.00 0.00 2.58; H2 0.47 0.92 2.19; H3 -0.55 0.29 3.50; H4 0.81 -0.68 2.88; C5 -1.00 -0.62 1.63; C6 -1.37 -1.97 1.91; C7 -2.62 -2.61 1.44; C8 -2.70 -3.87 2.10; H9 -3.62 -4.42 2.29; C10 -1.53 -4.03 2.94; H11 -1.32 -4.90 3.57; C12 -0.74 -2.91 2.84; H13 0.21 -2.75 3.36; Al(s) -1.88 0.52 0.19; Ni(s) -0.72 -1.86 -0.08; Al(s) -3.67 -1.75 0.04; Ni(s) -2.58 -4.24 -0.04"}, "run_times": ["a search for a fragment's poses with the learned potential PET-MAD (77 atoms): 806 s on 16 vCPUs (AMD EPYC).", "relaxations with a learned potential, and not DFT (77 atoms): 26 s on one shared H100.", "rev-vdW-DF2 relaxation of a slab, 6 runs (64 to 77 atoms): 23 to 143 s each on 16 vCPUs (AMD EPYC).", "rev-vdW-DF2 single point on a slab, with a search for lower electronic states, 4 runs (64 to 77 atoms): 11 to 214 s each on 16 vCPUs (AMD EPYC).", "r²SCAN+rVV10 single point on a slab, with a search for lower electronic states, 2 runs (64 to 77 atoms): 71 to 94 s each on 16 vCPUs (AMD EPYC).", "optB88-vdW single point on a slab, with a search for lower electronic states, 2 runs (64 to 77 atoms): 18 to 44 s each on 16 vCPUs (AMD EPYC).", "RPBE single point on a slab, with a search for lower electronic states, 2 runs (64 to 77 atoms): 17 to 28 s each on 16 vCPUs (AMD EPYC).", "rev-vdW-DF2 force constants of an adsorbate by finite differences in the DFT code, 3 runs (77 atoms): 275 to 362 s each on 16 vCPUs (AMD EPYC)."]}